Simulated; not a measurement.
{"formula": "Na3CoH6", "space_group": "Pnma", "property": "refractive index and optical absorption", "method": {"name": "r²SCAN by independent particles, moved to HSE06's gap, without excitons, local fields, phonons or spin–orbit coupling", "program": "dft"}, "notes": ["The onsets share the error of HSE06's gap. In our tests on eight compounds of Cr, Fe, Co or Ni without moments, HSE06's gap was always wider than the measured one, by 0.5 to 2.3 eV, about as much as it lay above plain r²SCAN's.", "Coordinates of k are in the reciprocal axes of the conventional cell.", "The remaining notes are on the crystal's structure and ground state.", "The gap in r²SCAN is typically 20 to 30% too narrow, by our tests."], "caution": "Some of these results are doubtful; see the notes after them.", "values": {"refractive_index_at_long_wavelengths": 1.71, "electronic_permittivity": 2.91, "refractive_index_at_589_nm": 1.74, "refractive_index_at_589_nm_by_polarisation": {"along a": 1.75, "along b": 1.74, "along c": 1.73}, "birefringence_at_long_wavelengths": 0.015, "birefringence_at_589_nm": 0.018, "abbe_number": 31, "onset_of_direct_absorption_at_1_per_μm_eV": 4.68, "onset_above_band_gap_eV": 0.21, "onset_of_direct_absorption_at_10_per_μm_eV": 6.3, "direct_absorption_at_589_nm_per_μm": 0, "efficiency_of_an_ideal_solar_cell_0.5_μm_thick_by_direct_absorption_percent": 0.0}, "structure": {"cell": {"a": 8.99, "b": 5.051, "c": 9.288}, "sites": [["Na", "4c", 0.0446, 0.25, 0.1269], ["Na", "4c", 0.2175, 0.25, 0.7508], ["Na", "4c", 0.3969, 0.25, 0.0335], ["Co", "4c", 0.2214, 0.25, 0.3994], ["H", "4c", 0.1315, 0.25, 0.5384], ["H", "4c", 0.3064, 0.25, 0.2554], ["H", "8d", 0.1132, 0.0402, 0.3404], ["H", "8d", 0.1746, 0.5304, 0.9605]], "relaxed_in": "r²SCAN", "starting_structure": "a calculated one from the Open Quantum Materials Database"}, "ground_state": {"method": "r²SCAN", "program": "dft", "energy_above_hull_meV_per_atom": 0, "magnetic_order": "none"}, "notes_on_the_results": {"notes": ["The shift to HSE06's gap, of 1.95 eV, is probably set by d or f levels. It would then be false for the other transitions, and this spectrum far from the real one.", "Every transition is moved up by 1.95 eV, which makes the least direct gap 4.47 eV, as in HSE06. That is also its band gap.", "The transition across r²SCAN's least direct gap, at a point near k = (0.04, 0.44, 0.04), is forbidden or nearly so: its Kane energy 2|p|²/m is under 0.01 eV. The first transition at that point whose mean Kane energy is 1 eV or more lies 1.80 eV higher.", "Some polarisation reaches 1 per μm at 4.64 eV, and at 4.89 eV all of them do, a spread of 0.25 eV. By axis, it is first reached at 4.64 eV along a, 4.89 eV along b and 4.66 eV along c. In between, the strongest absorption falls back to 1.7 per μm, at 4.84 eV.", "Up to 11 eV, the mean ε₂, smoothed by 0.1 eV, has peaks of 6.4 at 7.6 eV and 3.4 at 10.3 eV.", "If this gap lies between the filled and the empty d levels of Co, HSE06 may overstate it, since in pyrite it sets such levels over 1 eV farther apart than GW does (Zhang and Jiang, 2021, Front. Chem. 9, 747972). The onsets would then be too high, and the index too low."], "on_the_method": {"known_error": "In our test on pyrite, in which so large a shift was set by d levels, this method put the edge of absorption over 1 eV too high."}}, "run_times": {"this_property": ["HSE06 single point with band energies (40 atoms, 45 k-points, bands at 9 k-points): 58 s on 16 vCPUs (Intel Xeon).", "r²SCAN single point with independent-particle optics (40 atoms, 54 k-points, 220 bands, k·p interpolation between the k-points): 99 s on 16 vCPUs (Intel Xeon).", "r²SCAN single point with independent-particle optics (40 atoms, 54 k-points, 1 k-point for the optics, 78 empty bands): 12 s on 16 vCPUs (Intel Xeon).", "Together these used 45 vCPU-minutes."]}}